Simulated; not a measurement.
{"formula": "TaPd", "space_group": "P4/nmm", "property": "Bader charges", "method": {"name": "r²SCAN, with Bader's analysis of the density", "program": "our DFT code", "known_error": "In our tests on over 100 crystals, our DFT code's and VASP's mean charges of an element differed by 0.01 e in the median, and by about 0.3 e at most, in perchlorates, where our DFT code's match a calculation with all the electrons."}, "notes": ["A Bader charge is not an oxidation state: in a salt it's usually smaller, and in an alloy it also counts how the atoms share the space.", "Our own script averages the atoms' charges, and gives any maximum of the density on a bond between two like atoms of a non-metal or metalloid to those atoms.", "Electrons between the atoms, as in an electride, count as an atom's unless the density has a maximum there.", "The values leave out spin–orbit coupling."], "values": {"mean_charges_e": {"Ta": 0.85, "Pd": -0.85}, "mean_basin_volumes_Å3": {"Ta": 15.4, "Pd": 17.4}}, "structure": {"origin_choice": 2, "cell": {"a": 3.287, "c": 6.068}, "sites": [["Ta", "2c", 0.25, 0.25, 0.1446], ["Pd", "2c", 0.25, 0.25, 0.6307]], "relaxed_in": "r²SCAN", "starting_structure": "a calculated one from the Materials Project"}, "ground_state": {"method": "r²SCAN", "program": "our DFT code", "energy_above_hull_meV_per_atom": 0, "magnetic_order": "none"}, "run_times": {"this_property": ["Our DFT code, r²SCAN single point with Bader charges (4 atoms, 3,150 k-points): 23 s on 4 vCPUs (Intel Xeon)."]}}